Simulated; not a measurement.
{"formula": "UVSe3", "space_group": "Pnma", "property": "lattice thermal conductivity", "of": {"temperature_K": 600}, "method": {"name": "the phonons' Boltzmann equation with three-phonon, four-phonon and isotope scattering but none by spins, and wave-like tunnelling between branches, on forces from r²SCAN", "program": "The DFT code, phono3py 4.13 and FourPhonon 1.3, with our own scripts for the force constants", "known_error": "In our test of r²SCAN near 300 K on 44 crystals that are bonded in three dimensions, it lay typically 13% above single crystals' measured values and 50% above polycrystals', and one in ten was off by a factor of 2. None of those was a metal or a magnet, or held hydrogen."}, "notes": ["The crystal is taken as perfectly ordered, and any mixing of its elements on one kind of site, as in a solid solution, would usually lower the conductivity, and greatly if their masses differ widely.", "The conductivity is a mean over directions, for the perfect lattice as it is at 0 K, whether or not that survives to this temperature.", "The force constants were fitted to the forces in 70 randomly displaced supercells, without the long-range forces of Born charges, for which the crystal's gap in r²SCAN is too narrow.", "The forces are those of the ferromagnetic state that was calculated, at 0 K. Heat that the spins carry is left out, and so is their scattering of phonons. That scattering would lower the lattice's part, above all where the spins are disordered. In our test at 300 K, MnF₂, MnO and MnTe, and NiO and Fe₂O₃ with a U, came out at 0.7 to 1.4 times their measured conductivities, but Cr₂O₃ at 3.4 times.", "The strongest bonds set the cubic forces' share, which says little of a loosely held atom.", "The carriers' medians are weighted by the heat that each mode carries, and that of the free path needn't be the product of the other two. These medians follow whichever modes still carry the heat, so more scattering can raise them.", "Branches are counted from the lowest at each wavevector.", "The phonons' mesh has 315 wavevectors, and a listed mode's share of the heat is that of all its equivalent wavevectors together. The modes nearest Γ also stand for the longer waves that the mesh misses, so their shares, and those of the lowest frequencies, depend on the mesh. The four-phonon rates are sampled at random, so the lifetime and share of a mode that is scattered mostly that way can be far off.", "Tunnelling between branches is in the conductivity, and is left out of the shares of the heat and of the medians.", "An element's sites are numbered in the order in which the structure lists them.", "The heat capacity and the diffusivity too are the vibrations' alone.", "Wavevectors q are in the reciprocal axes of the conventional cell.", "The vibrations are calculated without spin–orbit coupling, which can shift them with such heavy atoms.", "The remaining notes are on the crystal's structure and ground state.", "A partly filled 5f shell has several states in r²SCAN, and a calculation can end in one that is up to 0.1 eV per atom above the lowest, with another gap and another ranking of the magnetic orders.", "The ground state's moments on uranium are the spins alone, without the orbital moments that spin–orbit coupling brings. The real moments on uranium, and their order, may be quite different, or they may vanish.", "r²SCAN puts the filled 5f levels of uranium too high and the empty ones too low, so the real gap may be much wider than r²SCAN's.", "r²SCAN can choose the wrong magnetic order, or give one to a crystal that really has none."], "caution": "The crystal's structure or ground state is in some doubt; see the notes after the results.", "values": {"conductivity_W_per_m_K": 0.94, "conductivity_by_axis_W_per_m_K": {"a": 1.1, "b": 0.93, "c": 0.74}, "isotopically_pure_conductivity_W_per_m_K": 0.95, "conductivity_in_100_nm_grains_W_per_m_K": 0.83, "conductivity_by_axis_within_one_100_nm_grain_W_per_m_K": {"a": 0.97, "b": 0.87, "c": 0.63}, "frequency_below_which_heat_is_carried_in_100_nm_grains_cm-1": {"50%": 48, "90%": 143}, "percent_of_heat_by_the_lowest_three_branches_in_100_nm_grains": 46, "lattice_thermal_diffusivity_mm2_per_s": 0.52, "isochoric_heat_capacity_MJ_per_m3_K": 1.81, "heat_carriers": {"median_free_path_nm": 8.1, "median_speed_km_per_s": 1.7, "median_lifetime_ps": 4.4, "percent_of_heat_capacity_that_carries_half_the_heat": 0.99}, "frequency_below_which_heat_is_carried_cm-1": {"50%": 38, "90%": 138}, "percent_of_heat_by_frequency_cm-1": {"0 to 20": 18, "20 to 40": 33, "40 to 60": 13, "60 to 80": 6, "80 to 100": 7, "100 to 120": 7, "120 to 140": 6, "140 to 160": 5, "over 160": 5}, "percent_of_heat_by_branch": {"1": 18, "2": 19, "3": 17, "4": 3, "5": 1, "6": 1, "7 to 60": 40}, "modes_that_carry_the_most_heat": [{"branch": 3, "at": "q = (1/7, 0, 0)", "equivalent_wavevectors": 2, "frequency_cm-1": 29, "speed_km_per_s": 4.3, "lifetime_ps": 17, "percent_of_heat": 4.6}, {"branch": 3, "at": "q = (0, 0, 1/9)", "equivalent_wavevectors": 2, "frequency_cm-1": 19, "speed_km_per_s": 3.2, "lifetime_ps": 28, "percent_of_heat": 3.4}, {"branch": 1, "at": "q = (1/7, 0, 1/9)", "equivalent_wavevectors": 4, "frequency_cm-1": 17, "speed_km_per_s": 2.0, "lifetime_ps": 34, "percent_of_heat": 3.4}, {"branch": 3, "at": "q = (1/7, 0, 1/9)", "equivalent_wavevectors": 4, "frequency_cm-1": 37, "speed_km_per_s": 3.9, "lifetime_ps": 6.0, "percent_of_heat": 2.2}, {"branch": 1, "at": "q = (1/7, 0, 0)", "equivalent_wavevectors": 2, "frequency_cm-1": 16, "speed_km_per_s": 2.4, "lifetime_ps": 22, "percent_of_heat": 1.9}, {"branch": 2, "at": "q = (0, 0, 1/9)", "equivalent_wavevectors": 2, "frequency_cm-1": 15, "speed_km_per_s": 2.6, "lifetime_ps": 24, "percent_of_heat": 1.9}, {"branch": 2, "at": "q = (0, 1/5, 0)", "equivalent_wavevectors": 2, "frequency_cm-1": 17, "speed_km_per_s": 2.4, "lifetime_ps": 19, "percent_of_heat": 1.8}, {"branch": 2, "at": "q = (0, 1/5, 1/9)", "equivalent_wavevectors": 4, "frequency_cm-1": 23, "speed_km_per_s": 2.4, "lifetime_ps": 12, "percent_of_heat": 1.8}], "heat_capacity_weighted_anharmonic_linewidth_percent_of_frequency": 3.6, "that_linewidth_without_four_phonon_scattering_percent": 2.3, "cubic_forces_at_classical_thermal_displacements_percent_of_harmonic": 25, "four_phonon_percent_of_heat_carrying_phonons_scattering": 25, "tunnelling_percent_of_conductivity": 22}, "structure": {"cell": {"a": 7.319, "b": 9.52, "c": 6.495}, "sites": [["U", "4c", 0.1188, 0.25, 0.4462], ["V", "4a", 0, 0, 0], ["Se", "4c", 0.4622, 0.25, 0.6447], ["Se", "8d", 0.1805, 0.5622, 0.6642]], "relaxed_in": "r²SCAN", "starting_structure": "a calculated one from the Materials Project"}, "ground_state": {"method": "r²SCAN", "program": "dft", "energy_above_hull_meV_per_atom": 0, "magnetic_order": "ferromagnetic"}, "notes_on_the_results": {"notes": ["The conductivity would be 37% higher without four-phonon scattering, and unchanged in the relaxation-time approximation.", "Our own correction for the longest sound waves, which phono3py's mesh samples poorly, gives 11% of the conductivity.", "The grains' walls are taken to scatter every phonon. The conductivity in grains includes 0.21 W/(m K) of tunnelling, which was calculated again with the walls' scattering added to the modes' widths. The values by axis within one grain include tunnelling.", "Tunnelling isn't calculated again for the mean values without four-phonon scattering and with one isotope of each element, but is held at 0.21 W/(m K).", "By the fitted force constants, the lowest optical mode at Γ is 37 cm⁻¹, with 68% of its kinetic energy on U and 28% on Se (26% on Se2); and the lowest mode of the waves that double the cell, at q = (0, 1/2, 0), is 27 cm⁻¹, moving the atoms mostly along c, with 58% of its kinetic energy on U and 36% on Se (26% on Se2 and 10% on Se1). Under 40 cm⁻¹ the fit can be off by tens of cm⁻¹, and can hide a weak instability. A mode can be low because its atoms are heavy, so these shares needn't show which atom is held most loosely.", "A separate calculation of its harmonic spectrum, by frozen waves, found no imaginary mode at its own wavevectors.", "The remaining notes are on the crystal's structure and ground state.", "The ground state's band edges weren't searched for again with spin–orbit coupling, so its gap with that may be too wide."]}, "run_times": {"this_property": ["Drawing of randomly displaced supercells: 3 s on 4 vCPUs (Intel Xeon).", "r²SCAN single point, 72 runs (spin-polarised): from 2.0 min (60 atoms, 16 k-points) to 18 min (100 atoms, 18 k-points) on 16 vCPUs, summing to 10 h.", "r²SCAN single point, 2 runs (100 atoms, 40 k-points, spin-polarised): 11 to 15 min each on 32 vCPUs.", "phono3py and FourPhonon, phonon Boltzmann transport with three-phonon scattering and randomly sampled four-phonon processes, after a fit of force constants to given forces (20 atoms, 315 three-phonon q-points): 4.1 min on 16 vCPUs (Intel Xeon).", "Together these used 178 vCPU-hours."]}}